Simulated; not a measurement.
{"formula": "Sr2GdCu2RuO8", "space_group": "P4/mmm", "property": "band gap", "method": {"name": "HSE06, without phonons or spin–orbit coupling", "program": "dft", "known_error": "In our tests on 44 magnetic insulators of 3d metals, HSE06 missed the measured gap, mostly an edge of absorption, by 0.7 eV on average, and was usually too wide."}, "notes": ["Whether the gap is direct is judged in the zone of the magnetic cell, which is twice as large as the crystal's primitive cell and folds its bands.", "HSE06 with spin–orbit coupling isn't set up here for magnets.", "The remaining notes are on the crystal's structure and ground state.", "A real form can lie above another if it is made at high pressure or temperature. DFT can also misrank two forms, as r²SCAN puts rutile above anatase, and hcp Co above bcc.", "r²SCAN binds monovalent Cu in oxides too weakly against divalent Cu and the metal, by about 0.1 eV for each Cu atom in our test against measurement. So it makes Cu₂O unstable against CuO and Cu, though the real one is stable.", "Without a U, r²SCAN can turn an insulating oxide or halide with moments into a metal.", "r²SCAN can give a metal moments that are too large, or that the real one lacks, and can choose the wrong order."], "caution": "Some of these results are doubtful; see the notes after them.", "values": {"band_gap_eV": 1.2, "gap_type": "indirect", "least_direct_gap_eV": 1.6, "band_gap_with_spin_orbit_eV": null}, "structure": {"cell": {"a": 3.847, "c": 11.508}, "sites": [["Sr", "2g", 0, 0, 0.307], ["Gd", "1a", 0, 0, 0], ["Cu", "2h", 0.5, 0.5, 0.1409], ["Ru", "1d", 0.5, 0.5, 0.5], ["O", "2e", 0, 0.5, 0.5], ["O", "2h", 0.5, 0.5, 0.3317], ["O", "4i", 0, 0.5, 0.1288]], "relaxed_in": "r²SCAN", "starting_structure": "a calculated one from the Materials Project"}, "ground_state": {"method": "r²SCAN", "program": "dft", "energy_above_hull_meV_per_atom": 22, "band_gap_eV": 0.0, "magnetic_order": "antiferromagnetic"}, "notes_on_the_results": {"notes": ["HSE06 can hold up moments and open a false gap in a compound of a 4d or 5d metal that is really a metal, as many ruthenates and molybdates are.", "The structure was relaxed as a metal's, since r²SCAN leaves it no gap.", "The remaining notes are on the crystal's structure and ground state.", "Another structure of this formula, one from the Materials Project in space group P4/mbm, lies 15 meV per atom below the crystal.", "The ground state leaves out spin–orbit coupling, which is strong on Ru, and can change or remove the moments, and with them the order and any gap."]}, "run_times": {"this_property": ["HSE06 single point with band energies (28 atoms, 75 k-points, bands at 5 k-points, spin-polarised): 1.7 min on 32 vCPUs (AMD EPYC)."]}}